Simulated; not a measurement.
{"fragment": "Al(CH3)2", "formula": "AlC2H6", "covered_by": "dmap*, 4 in the cell, or 2.2 a nm²", "abbreviations": {"dmap": "1-dimethylamino-2-propoxide, C5H12NO"}, "face": "θ-CuAl₂(001)", "about": "Part of a network of reactions for the thermal atomic layer deposition of CuAl2 on itself. The slab was cut from the crystal at rev-vdW-DF2's lattice (a = 6.044, c = 4.870 Å), and is 7.1 Å thick, with its lowest 55% of atoms held and Al outermost. In rev-vdW-DF2 it had the lowest surface energy of 29 endings of 9 low-index faces that aren't polar, each in its smallest cell, at chemical potentials midway between those of the film's equilibria with its two neighbouring solids. In rev-vdW-DF2's tests of this slab with Cl, CO and an adatom, a finer k-mesh than the energies' moved an energy of adsorption by up to 0.07 eV (5.8%), a wider cell (where the site was the same) by 0.02 eV (1.8%), and more held layers by 0.10 eV (8.0%), where the percentages are of those energies' mean size. The film is taken to be this form of the crystal, though it may grow in another, or be amorphous.", "method": "Plane-wave PAW DFT in our DFT code. rev-vdW-DF2 made the structures and vibrations, from starts that learned potentials proposed, and r²SCAN+rVV10, optB88-vdW and RPBE are single points on those structures. optB88-vdW is close kin to rev-vdW-DF2, so their agreement shows little. RPBE has no dispersion, so it binds large fragments too weakly, to the slab and to each other. A star marks what is adsorbed. Energies are electronic, with no zero-point energy unless they say so. PET-MAD ran with D3 dispersion. The slab is Al80Cu30, with its lowest 60 atoms held, in a cell of 1.83 nm² by 27.5 Å, with a dipole correction. Its k-mesh is 2×2 shifted for structures and 3×3 for energies, which are extrapolated from a Gaussian smearing of 0.2 eV. Each energy had a search for lower electronic states. rev-vdW-DF2's also tested for a magnet, and the other methods have spin only where it found one. In a bond or a structure the slab's atoms are marked (s) and the layer's (l), and z is from the slab's highest atom under the layer alone. Atoms count as bonded within 1.22 times the sum of their covalent radii plus 0.1 Å, and hollows of different stacking aren't told apart. Wavenumbers are with the slab held still, so by the reduced mass the stretch of a bond to one of its atoms is too low, by up to about half where that atom is much the lighter. The layer is held still too, so the stretch of a heavy atom's bond to one of its light atoms can be several times too low. The layer's copies are spectators, and whatever the equation names is added to them. Every structure has that same count, which stay whole on the slab but are arranged anew, and its energy is taken against the layer alone, as its own search arranged it, which needn't be the lowest way. What is added can squeeze the spectators into the rest of a small cell, which can cost more than on a wide face at this coverage. Only a metal atom that is added, bare or in a complex, may bond to spectators, and not if one of its ligands is their like. Any other bond to one counts as another species, and so as another step. Whether such a layer would form, or last at a process's temperature, isn't tested here.", "the_layer_alone_in_rev-vdW-DF2": {"copies_by_their_bonds": {"N to 1 Al; O to 2 Al": 2, "O to 2 Al": 1, "N to 1 Al; O to 1 Al": 1}, "it_rebuilds_the_face": "It moves atoms of the slab by up to about 0.8 Å."}, "known_errors": ["Against 9 binding energies of H, O and small molecules on Ru, Rh and Ir, derived from measurements, the mean absolute error was 0.33 eV (29% of the mean size) in rev-vdW-DF2, 0.49 (43%) in r²SCAN+rVV10, 0.33 (29%) in optB88-vdW and 0.29 (25%) in RPBE. In rev-vdW-DF2, all of them were too strong. RPBE's error is mostly that of NH₃ and two alkanes, which it binds too weakly or not at all. In rev-vdW-DF2, 7 differences between them of over 0.2 eV (0.61 on average) were 25% off, and 100% had the right sign. So rev-vdW-DF2 missed our pass mark (0.2 eV and 25%, with differences under 50% off and 85% right in sign). Trends between faces are barely tested. No measured case had a halogen, a precursor or a large ligand, or was on Mo or a compound.", "In all 26 whole reactions that were checked against tabulated enthalpies (of metal halides, carbonyls and RuO₄), all four methods put the way from the gaseous precursor to the film too far uphill, by a mean 1.6 to 1.9 eV a molecule (47% to 57% of the mean size). Their spread doesn't show this error, and how it's shared among the steps is unknown.", "That check is of clean faces. Among spectators only two values were checked, water's binding among O on Ru and CO's barrier to burning among O on Rh (with 0.44 of a layer, against the measured 0.5), and the mean absolute error was 0.18 eV (20% of the mean size) in rev-vdW-DF2, 0.33 (37%) in r²SCAN+rVV10, 0.18 (21%) in optB88-vdW and 0.27 (30%) in RPBE. These are too few for a pass.", "A lower arrangement may exist. A fragment that is no step's reactant has seldom had such a start.", "Of 161 random states and tops on covered faces, a search twice as long from another seed found one lower by over 0.1 eV for 29 (18%), by 1.12 eV at most, and only a higher one for 25. It found one for 1 of the 2 that had none.", "In 14 random cases with no spin in the narrower cells, VASP's r²SCAN+rVV10 gave the saddles' heights over their two ends within 0.008 eV of this program's on average (1.0% of their mean size), and 0.04 eV at worst."], "search": "The learned potential PET-MAD relaxed 122 starts, and then 64 changes to the lowest. Some were set aside, as it broke up (2 starts). Another learned potential relaxed the lowest again. DFT relaxed 4 of the proposed structures.", "reaction": "Al(solid) + 2 CH4(g) → Al(CH3)2* + H2(g)", "its_energy_eV": {"covered": {"rev-vdW-DF2": 0.87, "r²SCAN+rVV10": 0.94, "optB88-vdW": 0.57, "RPBE": 2.1, "range": "1.53 eV, 137% of their mean size (0.37 eV without RPBE)", "signs": "agree"}, "clean": {"rev-vdW-DF2": 0.77, "r²SCAN+rVV10": 0.75, "optB88-vdW": 0.66, "RPBE": 1.39}}, "rise_from_the_clean_face_eV": {"rev-vdW-DF2": 0.09, "r²SCAN+rVV10": 0.19, "optB88-vdW": -0.09, "RPBE": 0.72, "range": "0.81 eV, 297% of their mean size (0.28 eV without RPBE)", "signs": "differ"}, "in_rev-vdW-DF2": {"bonded": "Al to 2 Al", "bonded_on_the_clean_face": "Al to 4 Al and 1 Cu; C to 1 Al", "bonds_to_the_slab_Å": {"Al1–Al(s)": [2.65, 2.68]}, "own_bonds_Å": {"Al1–C2": 2.02, "C2–H3": 1.1, "C2–H4": 1.1, "C2–H5": 1.1, "Al1–C6": 2.02, "C6–H7": 1.1, "C6–H8": 1.1, "C6–H9": 1.1}, "bader_charge_e": 0.11, "bader_charges_e": {"Al1": 1.64, "C2": -0.65, "H3": -0.04, "H4": -0.04, "H5": -0.03, "C6": -0.65, "H7": -0.04, "H8": -0.03, "H9": -0.04}, "work_function_eV": {"the_layer_alone": 2.15, "with_it": 2.5}, "wavenumbers_cm-1": "91 112 135 145 197 205 254 283 308 542 543 569 610 614 708 1131 1142 1403 1405 1413 1420 2914 2916 2971 2976 3011 3011", "to_the_nearest_spectators_Å": ["H7–H(l) 2.21", "H8–H(l) 2.41", "Al1–H(l) 3.05"], "structure_Å": "Al1 0.00 0.00 1.90; C2 1.54 -0.37 3.16; H3 2.48 -0.75 2.75; H4 1.76 0.58 3.69; H5 1.20 -1.08 3.94; C6 -1.10 1.26 3.04; H7 -0.37 1.96 3.49; H8 -1.85 1.85 2.51; H9 -1.58 0.75 3.89; Al(s) -0.75 -1.77 0.04; Al(s) 0.29 1.07 -0.50; H(l) -0.59 3.94 2.52; H(l) -2.68 4.06 3.02; H(l) -2.98 -0.35 2.41"}, "notes": ["Some of the clean face's values are from a cell of another width."], "notes_on_the_results": {"doubts": ["Al(CH3)2*, with the layer, moves an atom of the slab by about 0.81 Å, so it doesn't simply lie on the face as that was cut."]}, "run_times": ["a search for a fragment's layers with the learned potential PET-MAD (300 atoms): 11,188 s on 16 vCPUs (AMD EPYC).", "anneals by molecular dynamics, and relaxations with a learned potential, and not DFT (186 atoms): 157 s on one shared H100.", "relaxations with a learned potential, and not DFT, 2 runs (186 to 195 atoms): 2 s each on one shared H100.", "rev-vdW-DF2 relaxation of a slab in our DFT code, 9 runs (186 to 195 atoms): 207 to 543 s each on 16 vCPUs (AMD EPYC).", "rev-vdW-DF2 single point on a slab in our DFT code, with a search for lower electronic states, 3 runs (186 to 195 atoms): 115 to 325 s each on 16 vCPUs (AMD EPYC, Intel Xeon).", "a search for a fragment's poses with the learned potential PET-MAD (119 atoms): 547 s on 16 vCPUs (Intel Xeon).", "a search for a fragment's poses among spectators with the learned potential PET-MAD (195 atoms): 1,387 s on 16 vCPUs (Intel Xeon).", "r²SCAN+rVV10 single point on a slab in our DFT code, with a search for lower electronic states, 2 runs (186 to 195 atoms): 252 to 335 s each on 16 vCPUs (AMD EPYC).", "optB88-vdW single point on a slab in our DFT code, with a search for lower electronic states, 2 runs (186 to 195 atoms): 106 to 117 s each on 16 vCPUs (AMD EPYC).", "RPBE single point on a slab in our DFT code, with a search for lower electronic states, 2 runs (186 to 195 atoms): 73 to 84 s each on 16 vCPUs (AMD EPYC).", "rev-vdW-DF2 force constants of an adsorbate by finite differences in our DFT code, 2 runs (195 atoms): 1,419 to 1,886 s each on 16 vCPUs (Intel Xeon)."]}